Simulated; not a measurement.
{"formula": "Na2Mg(CO3)2", "space_group": "R-3", "property": "relaxed structure and ground state", "method": {"name": "r²SCAN+D4", "program": "dft", "in_general": "The crystal is relaxed with density functional theory in a plane-wave PAW code, using r²SCAN+D4, with spin. That is r²SCAN, a meta-GGA functional, with the D4 correction for dispersion forces. DFT starts from a learned potential's guess (PET-MAD or PET-OMat) where that lies near the starting structure, and from the starting structure too where the guess goes far. A few collinear magnetic orders are tried wherever a moment survives, and the relaxation keeps the starting symmetry unless such an order lowers it. All this is at 0 K, for perfectly ordered crystals, without zero-point energy, spin–orbit coupling or a Hubbard U. D4 adds an attraction between pairs of atoms, whose strength goes by their elements, their numbers of neighbours and their estimated charges, and a term for triples. For many elements the pairs' strength can change abruptly with the number of neighbours, which put steps of up to 40 meV per atom in the energies of their measured crystals as we scaled the cells. Such steps turned up with Be, Na, Mg, K, Ca, Cr, Mn, Fe, Co, Ni, Rb, Sr, Tc, Ru, Pd, In, Sn, Cs, Ba, Eu, Re, Os, Tl and Pb, though seldom with some of them. Smaller ones, of up to about 7 meV per atom, also turned up with some of the other elements, most often Mo and W."}, "notes": ["The dispersion term of r²SCAN+D4 can change abruptly with an atom's number of neighbours. As we scaled measured crystals' cells, this put steps of up to 18 meV per atom in the energies of some with Na, and of up to 29 meV per atom in the energies of some with Mg. We didn't check this crystal or its elements' references for such a step. One could make its cell and energy wrong."], "values": {"volume_Å3_per_atom": 10.31, "density_g_per_cm3": 2.79, "formation_energy_eV_per_atom": -2.064, "band_gap_eV": 5.29, "least_direct_gap_eV": 5.41, "magnetic_order": "none"}, "structure": {"cell": {"a": 4.924, "c": 16.195}, "sites": [["Na", "6c", 0, 0, 0.1969], ["Mg", "3a", 0, 0, 0], ["C", "6c", 0, 0, 0.4096], ["O", "18f", 0.0434, 0.4497, 0.2557]], "relaxed_in": "r²SCAN+D4", "starting_structure": "a measured one from the Crystallography Open Database", "before_relaxation": {"space_group": "R-3", "cell": {"a": 4.942, "c": 16.406}, "sites": [["Na", "6c", 0, 0, 0.196], ["Mg", "3a", 0, 0, 0], ["C", "6c", 0, 0, 0.41], ["O", "18f", 0.0403, 0.4657, 0.2567]]}}, "measured": ["Measured at an unlisted temperature: a = 4.942 Å and c = 16.406 Å (American Mineralogist 58, 211, 1973; COD 9000298). The relaxed volume is 2.0% smaller. In the measured cell, the relaxed fractional coordinates put every atom within 0.09 Å of its measured place."], "notes_on_the_results": {"notes": ["Relaxed Na₂Mg(CO₃)₂: space group R-3, 11 atoms in the primitive cell, 10.31 Å³ per atom, 2.79 g/cm³", "Neighbours: Na has 6 O (3 at 2.32 and 3 at 2.54 Å) [3 more O at 2.98 Å]. Mg has 6 O at 2.07 Å [MgO₆ octahedron, angles 87 to 93°]. C has 3 O at 1.29 Å. O has 1 C at 1.29 Å, 1 Mg at 2.07 Å and 2 Na at 2.32 and 2.54 Å. The shortest Na–Na distance is 3.01 Å and Na–Mg 3.19 Å.", "Formation energy: −2.064 eV per atom, from bcc Na (space group Im-3m), hcp Mg (space group P6_3/mmc), graphite (space group P6_3/mmc) and O₂ molecules.", "Magnetism: no moments survive from a start with parallel spins.", "Band gap (r²SCAN+D4): 5.29 eV, indirect, from the zone-boundary point k = (0.5, 0, 0.5) to Γ. The least direct gap is 5.41 eV, at Γ. Here k is in the reciprocal axes of the conventional cell."]}, "run_times": {"this_calculation": ["r²SCAN+D4 single point, 2 runs (11 atoms): 8 s (98 k-points, spin-polarised) and 9 s (432 k-points) on 4 vCPUs (Intel Xeon).", "r²SCAN+D4 relaxation (11 atoms, 98 k-points, 7 steps): 10 s on 4 vCPUs (Intel Xeon).", "r²SCAN+D4 single point with band energies, 2 runs (11 atoms, 98 k-points): 6 s (bands at 31 k-points) and 11 s (bands at 139 k-points) on 4 vCPUs (Intel Xeon).", "Together these used 2.9 vCPU-minutes."]}}